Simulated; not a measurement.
{"formula": "Cs2SrZn3F12", "space_group": "R-3m", "property": "band gap", "method": {"name": "HSE06, without phonons or spin–orbit coupling", "program": "dft", "known_error": "In our tests HSE06 and r²SCAN disagreed on which magnets are half-metals, as on Co₂MnSi and Co₂FeSi, and we have no test of one spin's gap against measurement."}, "notes": ["HSE06 exaggerates a metal's splitting of the spins, and can make a half-metal of one that really has no such gap, or no moments.", "The calculation keeps the crystal's symmetry, so it could miss a gap that needs orbitals or charges to order, or atoms to pair.", "The remaining notes are on the crystal's structure and ground state.", "Without a U, r²SCAN can turn an insulating oxide or halide with moments into a metal.", "r²SCAN can give a metal moments that are too large, or that the real one lacks, and can choose the wrong order."], "caution": "The crystal's structure or ground state is in some doubt; see the notes after the results.", "values": {"band_gap_eV": 0.0, "gap_of_one_spin_eV": 7.9, "sizes_of_the_largest_moments_within_atomic_spheres_μB": {"Zn": 0.21, "F": 0.15}}, "structure": {"cell": {"a": 7.555, "c": 17.64}, "sites": [["Cs", "6c", 0, 0, 0.3901], ["Sr", "3a", 0, 0, 0], ["Zn", "9d", 0.5, 0, 0.5], ["F", "18h", 0.1254, 0.8746, 0.1587], ["F", "18h", 0.1629, 0.8371, 0.7257]], "relaxed_in": "r²SCAN", "starting_structure": "a calculated one from the Alexandria database"}, "ground_state": {"method": "r²SCAN", "program": "dft", "energy_above_hull_meV_per_atom": 25, "band_gap_eV": 0.0, "magnetic_order": "ferromagnetic", "kind_of_order_is_decided_in_this_method": false}, "notes_on_the_results": {"notes": ["It is a half-metal in HSE06: the majority spin has a gap of 7.90 eV, with the Fermi level about 0.8 eV above the gap's lower edge.", "In r²SCAN it is a half-metal too.", "The remaining notes are on the crystal's structure and ground state.", "The magnetic order is undecided, since the lowest states are too close to rank with confidence.", "The ground state's Fermi level lies about 0.3 eV below a gap of about 6.0 eV, with 2 holes between them for every 18 atoms."]}, "run_times": {"this_property": ["HSE06 single point with band energies (18 atoms, 4×4×4 k-mesh, bands at 4 k-points, spin-polarised): 85 s on 16 vCPUs (Intel Xeon)."]}}